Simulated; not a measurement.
{"formula": "Li2CeCoO4", "space_group": "I-42m", "property": "relaxed structure and formation energy", "method": {"name": "r²SCAN+U (U = 1 eV on Ce and 2.3 eV on Co)", "program": "dft", "known_error": "On oxides and halides of Ce and uranium in our tests, it missed measured formation enthalpies by 0.04 eV per atom on average."}, "notes": ["A learned potential took the relaxation's first steps, and DFT finished it. No distortion of lower symmetry was looked for, except any that an order of spins or orbitals brings, so the crystal may be unstable against one.", "The hull is built from a list of measured and predicted phases of these elements, in the same method. Most of those were relaxed by a learned potential and then loosely by DFT, which in a few left the potential's cell as it was.", "The energies of the metals with a U, and of O₂, F₂ and Cl₂, each have a shift that is fitted to measured formation enthalpies.", "The formation energy is relative to bcc Li, Ce's fitted energy, Co's fitted energy and O₂'s fitted energy.", "Our list of phases has no other structure of this formula, so none was compared.", "Its gap is called direct or indirect in the zone of the magnetic cell, which is twice as large as the crystal's primitive cell and folds its bands.", "In our tests on oxides, the gap in r²SCAN with a U missed measured ones by 0.5 eV on average, and was about as often too wide as too narrow.", "r²SCAN+U can choose the wrong magnetic order, or give one to a crystal that really has none."], "caution": "Some of these results are doubtful; see the notes after them.", "values": {"formation_energy_eV_per_atom": -2.41, "energy_above_hull_meV_per_atom": 82, "band_gap_eV": 1.43, "gap_is_direct": false, "least_direct_gap_eV": 1.47, "density_g_per_cm3": 5.25, "volume_Å3_per_atom": 10.95, "magnetic_order": "antiferromagnetic", "kind_of_order_is_decided_in_this_method": true, "net_moment_μB_per_formula_unit": 0.0, "dimensions_of_bonding": 3, "is_polar": false, "nearest_neighbours_Å": {"Li–O": 1.95, "Co–O": 1.97, "Ce–O": 2.2}, "neighbours": {"Li": "4 O at 1.95 Å [LiO₄, with angles of 96 and 142°]", "Ce": "8 O (4 at 2.20 and 4 at 2.83 Å) [distorted CeO₈ triangular dodecahedron]", "Co": "4 O at 1.97 Å [CoO₄ tetrahedron, angles 104 to 121°]", "O": "2 Li at 1.95 Å, 1 Co at 1.97 Å and 2 Ce at 2.20 and 2.83 Å"}, "shortest_distances_of_other_pairs_Å": {"Li–Ce": 3.06, "Li–Co": 3.06, "Li–Li": 3.23, "Ce–Co": 3.23}, "lowest_mixture_of_other_formulas": [{"formula": "CeO2", "space_group": "Fm-3m", "share_of_atoms": 0.375, "formation_energy_eV_per_atom": -3.768, "structure_is_from": "the Materials Project"}, {"formula": "Li6CoO4", "space_group": "P4_2/nmc", "share_of_atoms": 0.344, "formation_energy_eV_per_atom": -1.903, "structure_is_from": "the Materials Project"}, {"formula": "LiCoO2", "space_group": "R-3m", "share_of_atoms": 0.25, "formation_energy_eV_per_atom": -1.699, "structure_is_from": "the Materials Project"}, {"formula": "Co", "share_of_atoms": 0.031}], "energy_above_that_mixture_meV_per_atom": 82}, "structure": {"cell": {"a": 5.212, "c": 6.451}, "sites": [["Li", "4d", 0, 0.5, 0.25], ["Ce", "2a", 0, 0, 0], ["Co", "2b", 0, 0, 0.5], ["O", "8i", 0.2327, 0.2327, 0.349]], "relaxed_in": "r²SCAN+U (U = 1 eV on Ce and 2.3 eV on Co)", "before_relaxation": {"source": "a calculated one from the Alexandria database", "space_group": "I-42m", "cell": {"a": 5.256, "c": 6.585}, "sites": [["Li", "4d", 0, 0.5, 0.25], ["Ce", "2a", 0, 0, 0], ["Co", "2b", 0, 0, 0.5], ["O", "8i", 0.2332, 0.2332, 0.3551]]}}, "notes_on_the_results": {"notes": ["Through its 4 O, Li shares edges with 4 Ce, and corners with 4 Li (Li–O–Li 141°) and 4 Co. Through its 8 O, Ce shares edges with 8 Li and 2 Co, and corners with 8 Ce and 4 Co. Through its 4 O, Co shares edges with 2 Ce, and corners with 8 Li and 4 Ce.", "The lowest calculated mixture of competing phases rests on the fitted energy of Co, with which that metal's compounds are usually off by 0.1 eV for each of its atoms, and seldom by over 0.3. Alloys and other metal-rich compounds of Co are left out in r²SCAN+U, and one of them might lower the mixture.", "Occupations of the f and d shells' natural orbitals, out of 1 for each spin, with U = 1 eV on Ce and 2.3 eV on Co: Ce, majority 0.11, 0.08 × 2, 0.05 × 4 and minority 0.09, 0.08 × 2, 0.05 × 2, 0.04 × 2; Co, majority 1.00, 0.99 × 2, 0.98 × 2 and minority 0.99, 0.96, 0.13, 0.10 × 2.", "The electrons with a U may settle in several states, and this is the lowest that a search found in this cell."]}, "run_times": {"relaxation_and_ground_state": ["The learned potential PET-OMat, first guess at the structure, which DFT may not use (8 atoms): 12 s on 4 vCPUs (AMD EPYC).", "r²SCAN+U single point, 15 runs: from 3 s (8 atoms, 75 k-points, light settings) to 73 s (16 atoms, 216 k-points, spin-polarised) on 4 vCPUs, summing to 4.8 min.", "r²SCAN+U search for the lowest filling of the orbitals, 2 runs (3×3×3 k-mesh, spin-polarised, light settings): 15 s (16 atoms) and 19 s (8 atoms) on 4 vCPUs (Intel Xeon).", "r²SCAN+U relaxation (8 atoms, 5×5×5 k-mesh, spin-polarised, 6 steps): 67 s on 4 vCPUs (Intel Xeon).", "r²SCAN+U single point with band energies, 2 runs (16 atoms, 216 k-points, spin-polarised): 18 s (bands at 15 k-points) and 25 s (bands at 44 k-points) on 16 vCPUs (Intel Xeon).", "r²SCAN+U single point with band energies (16 atoms, 216 k-points, bands at 7 k-points, spin-polarised): 43 s on 4 vCPUs (Intel Xeon).", "Together these used 41 vCPU-minutes."]}}